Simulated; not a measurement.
{"formula": "Sr5Ca4", "space_group": "I4/mmm", "property": "magnetic moments under pressure", "method": {"name": "r²SCAN, from cells of slightly less and more volume with the shape and atoms relaxed, at 0 K", "program": "dft", "known_error": "In our tests of r²SCAN on three strongly magnetic metals, the net moment's fall with pressure was within 12% of the measured one in two of them, but three times too small in YFe₂, and in 29 crystals whose d ln m/d ln V was 1 or more, another meta-GGA found no magnetic order in half, and typically differed by a factor of two in the rest."}, "caution": "Some of these results are doubtful; see the notes after them.", "values": {"log_moment_slope_with_log_volume": null, "hydrostatic_bulk_modulus_GPa": 14.1}, "structure": {"cell": {"a": 12.41, "c": 5.884}, "sites": [["Sr", "2a", 0, 0, 0], ["Sr", "8h", 0.3309, 0.3309, 0], ["Ca", "8i", 0.3421, 0, 0]], "relaxed_in": "r²SCAN", "starting_structure": "a calculated one from the Alexandria database"}, "ground_state": {"method": "r²SCAN", "program": "dft", "energy_above_hull_meV_per_atom": 27, "magnetic_order": "ferromagnetic", "kind_of_order_is_decided_in_this_method": false}, "notes_on_the_results": {"notes": ["With 2% less and more volume (steps of 0.02 in ln V), and the shape and atoms relaxed, in the same magnetic order, the pressure changes by +0.29 and −0.27 GPa, which is a bulk modulus of 14.1 GPa. Each 1% of volume changes a by 0.32% and c by 0.35%.", "The integral of the spin density's size, which is 0.17 μB per atom, changes by −2.04% when squeezed and by +3.84% when stretched. Those make no single slope, as where the spin state changes. The squeezed side alone gives a d ln m/d ln V of 1.02 and the stretched side 1.92, and neither counts as a result.", "Its elastic constants didn't settle whether the structure is mechanically stable, and these results are for it with its symmetry kept.", "The remaining notes are on the crystal's structure and ground state.", "The magnetic order is undecided, since the lowest states are too close to rank with confidence. DFT often gives a metal weak moments that the real one lacks, so this one's may not be real."]}, "run_times": {"this_property": ["r²SCAN relaxation in a fixed cell, 7 runs (9 atoms, 192 k-points, spin-polarised): from 26 s (1 step) to 34 s (2 steps) on 16 vCPUs (AMD EPYC), summing to 3.4 min."]}}